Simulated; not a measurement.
{"formula": "C14H11N3O4", "space_group": "P2_1", "property": "refractive index and optical absorption", "method": {"name": "r²SCAN+rVV10 by independent particles, moved to HSE06's gap, without excitons, local fields, phonons or spin–orbit coupling", "program": "dft", "known_error": "In our tests on three crystals of molecules or rare-gas atoms the refractive index was 6 to 9% too high, partly because their relaxed cells are denser than the measured ones."}, "notes": ["Local fields, which are strong in a molecule or a molecular ion, would lower the index most along its bonds, and can halve the birefringence, though they hardly changed a carbonate's.", "The onsets rest on HSE06's gap, which is too narrow in such crystals, and leave out excitons, which lower a real edge and so take back much of that error, or reverse it. In our two tests, that gap lay 0.3 and 0.4 eV above the measured edge of absorption.", "Coordinates of k are in the reciprocal axes of the conventional cell.", "The remaining notes are on the crystal's structure and ground state.", "In a crystal of molecules, the gap in r²SCAN+rVV10 was typically 35 to 45% narrower than by G₀W₀ in our tests."], "values": {"refractive_index_at_long_wavelengths": 1.83, "electronic_permittivity": 3.33, "refractive_index_at_589_nm": 1.89, "refractive_index_at_589_nm_by_polarisation": {"at 43° from a": 1.61, "along b": 1.97, "at 42° from c": 2.06}, "birefringence_at_long_wavelengths": 0.393, "birefringence_at_589_nm": 0.444, "abbe_number": 16, "onset_of_direct_absorption_at_1_per_μm_eV": 3.36, "onset_above_band_gap_eV": 0.33, "onset_of_direct_absorption_at_10_per_μm_eV": 4.06, "direct_absorption_at_589_nm_per_μm": 0, "efficiency_of_an_ideal_solar_cell_0.5_μm_thick_by_direct_absorption_percent": 2.0}, "structure": {"cell": {"a": 4.883, "b": 10.629, "c": 11.653, "beta": 88.92}, "sites": [["C", "2a", 0.0267, 0, 0.4186], ["C", "2a", 0.0258, 0.7704, 0.302], ["C", "2a", 0.0574, 0.1893, 0.1436], ["C", "2a", 0.093, 0.3404, 0.2912], ["C", "2a", 0.094, 0.5872, 1.0061], ["C", "2a", 0.1562, 0.3646, 0.7287], ["C", "2a", 0.1559, 0.4786, 0.6693], ["C", "2a", 0.1898, 0.2304, 0.2411], ["C", "2a", 0.128, 0.9072, 0.7544], ["C", "2a", 0.163, 0.7562, 0.9026], ["C", "2a", 0.2041, 0.7933, 0.3909], ["C", "2a", 0.2104, 0.9072, 0.4495], ["C", "2a", 0.2595, 0.8667, 0.8523], ["C", "2a", 0.3503, 0.3441, 0.8262], ["H", "2a", 0.0335, 0.0902, 0.4615], ["H", "2a", 0.0282, 0.6816, 0.257], ["H", "2a", 0.1124, 0.5169, 0.0721], ["H", "2a", 0.1913, 0.3757, 0.3672], ["H", "2a", 0.2386, 0.0148, 0.089], ["H", "2a", 0.1999, 0.9922, 0.7122], ["H", "2a", 0.2989, 0.5509, 0.6943], ["H", "2a", 0.3585, 0.1787, 0.2769], ["H", "2a", 0.3566, 0.9227, 0.5166], ["H", "2a", 0.4191, 0.7127, 0.0527], ["H", "2a", 0.4299, 0.9179, 0.8876], ["O", "2a", 0.3539, 0.2345, 0.8685], ["O", "2a", 0.4005, 0.5971, 0.3678], ["O", "2a", 0.4638, 0.213, 0.4915], ["O", "2a", 0.4901, 0.4361, 0.8583], ["N", "2a", 0.0928, 0.0838, 0.0757], ["N", "2a", 0.2502, 0.6886, 0.9963], ["N", "2a", 0.3936, 0.6946, 0.4243]], "relaxed_in": "r²SCAN+rVV10", "starting_structure": "a measured one from the Crystallography Open Database"}, "ground_state": {"method": "r²SCAN+rVV10", "program": "dft", "energy_above_hull_meV_per_atom": 298, "magnetic_order": "none"}, "notes_on_the_results": {"notes": ["Every transition is moved up by 0.82 eV, which makes the least direct gap 3.20 eV, as in HSE06. The band gap in HSE06 is 3.03 eV, and without phonons nothing is absorbed between the two.", "The transition across r²SCAN+rVV10's least direct gap, at the zone-boundary point k = (0.5, 0, 0), is forbidden or nearly so: its Kane energy 2|p|²/m is under 0.01 eV. The first transition at that point whose mean Kane energy is 1 eV or more lies 1.49 eV higher.", "Some polarisation reaches 1 per μm at 3.24 eV, and at 3.47 eV all of them do, a spread of 0.23 eV. The first polarisation lies at 14° from c and the last at 19° from a, 58° apart. In between, the strongest absorption falls back to 0.79 per μm, at 3.32 eV.", "Up to 10 eV, the mean ε₂, smoothed by 0.1 eV, has peaks of 0.53 at 3.7 eV, 2.5 at 4.5 eV, 6.1 at 5.4 eV and 1.6 at 8.7 eV.", "Sunlight (AM1.5G) offers 1.7 mA/cm² above the band gap of 3.03 eV, of which a film 500 nm thick on a mirror, with no reflection at its front, absorbs 0.8 by direct transitions. With only the radiative loss of a perfect absorber with that gap, a film's efficiency would be 2.0%.", "The remaining notes are on the crystal's structure and ground state.", "Its volume ends 8% smaller and its cell's c ends 7% shorter than in the measured structure from which it began. The calculation leaves out thermal and zero-point expansion."]}, "run_times": {"this_property": ["HSE06 single point with band energies (64 atoms, 20 k-points, bands at 8 k-points): 68 s on 32 vCPUs (Intel Xeon).", "r²SCAN+rVV10 single point with independent-particle optics (64 atoms, 36 k-points, 18-point k-mesh for the optics, 256 bands, k·p interpolation between the k-points): 33 s on 16 vCPUs (AMD EPYC).", "r²SCAN+rVV10 single point with independent-particle optics (64 atoms, 36 k-points, 1 k-point for the optics, 82 empty bands): 34 s on 16 vCPUs (AMD EPYC).", "Together these used 54 vCPU-minutes."]}}